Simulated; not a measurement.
{"material": "amorphous Hf₄₅Zr₃₇Sc₁₈ oxide", "nominal_atomic_percent": {"Hf": 15.46, "O": 65.64, "Sc": 6.19, "Zr": 12.71}, "how_its_cells_were_made": "The learned potential PET-MAD-S 1.6 cooled 6 melts of about 98 atoms (starting temperature 4200 to 4500 K) at 93 to 99 K/ps, with its pressure corrected to DFT's, to 45% of their starting temperature, and then to 300 K in a few ps. VASP, in r²SCAN+rVV10 without spin, then relaxed each glass's atoms and volume at 0 K. Springs kept the hot anions from pairing. So fast a quench leaves more disorder than a real glass has, and the composition may really crystallise or unmix.", "cell": "Number 5 of 6. One cell's values scatter about the glass's.", "atoms_in_the_cell": {"Hf": 15, "O": 65, "Sc": 6, "Zr": 13}, "structure": {"method": "A learned potential's quench, last relaxed in r²SCAN+rVV10 by our DFT code.", "cubic_cell_side_angstrom": 10.579, "positions_angstrom": {"Hf": [[6.54, 3.68, 5.7], [7.74, 9.45, 3.87], [7.74, 9.34, 8.83], [10.43, 6.83, 8.15], [6.86, 0.44, 1.06], [0.73, 0.64, 8.91], [0.34, 3.79, 9.13], [7.44, 6.32, 2.93], [2.33, 10.04, 1.19], [0.78, 0.94, 4.29], [8.55, 1.09, 6.04], [4.38, 1.2, 3.22], [1.99, 6.5, 0.31], [10.07, 1.24, 1.42], [2.52, 3.37, 1.14]], "O": [[6.62, 8.06, 7.44], [5.77, 2.22, 2.01], [2.93, 1.36, 1.68], [3.89, 5.25, 0.94], [6.22, 10.41, 2.93], [10.18, 5.49, 9.97], [9.18, 8.01, 9.48], [5.63, 7.06, 2.21], [8.78, 0.07, 7.71], [3.27, 5.86, 7.61], [6.18, 1.77, 10.11], [7.02, 9.05, 0.26], [9.0, 4.85, 2.96], [7.6, 3.89, 9.68], [8.54, 6.93, 1.36], [6.21, 4.75, 3.79], [10.35, 2.04, 5.74], [4.4, 10.52, 5.04], [6.09, 10.47, 8.4], [8.26, 2.07, 1.35], [0.84, 9.78, 7.66], [9.28, 7.66, 3.79], [10.44, 2.33, 3.1], [0.6, 5.15, 4.56], [4.66, 2.38, 7.76], [0.71, 2.56, 0.4], [1.36, 7.65, 3.89], [0.58, 4.97, 7.49], [4.82, 10.25, 0.48], [3.12, 8.04, 0.98], [5.13, 2.39, 4.96], [9.36, 7.85, 6.64], [1.45, 7.46, 9.22], [3.48, 6.34, 4.4], [0.79, 10.52, 2.53], [7.91, 2.53, 4.48], [5.06, 4.76, 9.03], [3.67, 0.01, 7.49], [2.09, 4.58, 9.88], [3.51, 9.77, 2.88], [8.3, 4.9, 5.49], [2.54, 10.55, 9.76], [2.58, 1.68, 4.38], [1.7, 9.82, 5.19], [1.83, 2.32, 8.32], [6.32, 6.8, 9.85], [8.68, 10.12, 2.11], [5.99, 5.47, 6.55], [8.45, 5.96, 8.09], [7.44, 2.47, 7.05], [4.03, 8.19, 6.37], [0.53, 7.59, 1.28], [1.31, 7.37, 6.58], [8.4, 0.28, 10.16], [6.85, 4.85, 1.33], [3.62, 3.54, 2.87], [4.19, 8.11, 9.14], [3.84, 2.74, 10.23], [9.57, 10.25, 4.75], [0.3, 10.3, 0.15], [9.86, 2.17, 8.81], [6.93, 7.65, 4.49], [2.89, 3.7, 6.26], [1.41, 5.14, 1.81], [7.11, 10.33, 5.53]], "Sc": [[7.88, 1.95, 8.98], [2.55, 8.7, 7.9], [5.42, 9.66, 6.61], [9.49, 8.73, 0.77], [9.76, 3.72, 4.61], [7.43, 3.27, 2.64]], "Zr": [[3.61, 1.64, 6.15], [5.71, 3.72, 0.04], [4.42, 0.81, 9.29], [8.1, 5.81, 10.14], [0.11, 8.51, 5.25], [3.35, 3.89, 8.32], [5.11, 6.61, 8.09], [3.2, 8.63, 4.48], [5.18, 8.13, 0.44], [7.73, 6.64, 6.29], [4.41, 5.35, 2.92], [2.15, 5.54, 5.85], [0.07, 6.27, 2.83]]}}, "density": {"method": "The volume that VASP's r²SCAN+rVV10 gave after the learned potential's quench.", "known_error": "It was 4% from the measured density (root mean square) in 45 oxide glasses and dense films.", "g_per_cm3": 7.26}, "thermal_conductivity": {"method": "Calculated by the harmonic theory of Allen and Feldman, in r²SCAN+rVV10 without spin, by our plane-wave PAW DFT code. That relaxed the cell's atoms again at its volume, to 0.003 eV/Å, and found its force constants by perturbation theory, at 500 eV and Γ. They were interpolated to 4×4×4 wavevectors, with the long-ranged forces of the Born charges. A mode's diffusivity sums its couplings to the others by the heat flux, and we gave that sum's delta function a Gaussian's standard deviation of 1.2 meV, which is four spacings of the lower half of the modes. The modes have Bose–Einstein statistics, and the structure is frozen at every temperature. Anharmonicity, the long free paths of sound waves, any electrons' heat and a film's interfaces are left out.", "known_error": "It usually reads low, and it failed its check on films. For about 55 bulk oxide glasses at room temperature, it gave a median 0.8 of the measured value, and 0.65 to 1.1 for eight in ten. About a quarter of those were measured as diffusivities, which we multiplied by our own heat capacities. For 19 oxide and nitride films the median was 0.8 too, but that range was 0.5 to 1.6, and it predicted the changes between one laboratory's films no better than assuming none. In–Zn and In–Ga–Zn oxides read 0.45 to 0.75, and no oxide of Hf or Zr could be checked. Other temperatures are nearly unchecked, and the cold values can be much lower still, as Si₃N₄'s was at 100 K.", "at_300_k_w_per_m_k": 0.909, "along_x_y_and_z_at_300_k_w_per_m_k": [0.922, 0.93, 0.873], "by_temperature_w_per_m_k": {"100 K": 0.422, "150 K": 0.605, "200 K": 0.742, "250 K": 0.839, "300 K": 0.909, "400 K": 0.994, "500 K": 1.04, "600 K": 1.07}}, "dielectric_response": {"method": "Perturbation theory in r²SCAN+rVV10 by our DFT code, on a shifted 2×2×2 mesh, with the ions' part from the harmonic modes at Γ. One soft mode can dominate that part in a cell.", "known_error": "These weren't themselves checked against measurements. In 356 oxide cells both constants were a median 2% above those of a method in VASP, whose static constant erred by about 25% against measured oxides. That one was 1.6 to 1.8 times too high for five of nine films with much La or Zr, and only 0.4 to 0.6 of the four highest measured constants, those of Nb₂O₅, SrTa₂O₆, LaLuO₃ and a bismuth borate.", "electronic_dielectric_constant": 4.63, "static_dielectric_constant": 22.3, "mean_born_charges_e": {"Hf": 5.0, "O": -2.55, "Sc": 3.95, "Zr": 5.17}}, "run_times": ["r²SCAN+rVV10 relaxation, perturbation theory with a field and Allen–Feldman sums in our DFT code (99 atoms): 721 s on 16 vCPUs (AMD EPYC)."]}